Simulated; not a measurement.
{"formula": "K3CaNi2F9", "space_group": "P-3m1", "property": "altermagnetism and spin splitting", "method": {"name": "r²SCAN+U (U = 2.4 eV on Ni)", "program": "dft", "known_error": "Its classing of a given order agreed with a second analysis for all 137 antiferromagnets in our tests, so it is as sure as the calculated order and structure."}, "notes": ["In the calculated order, spins are opposed in all of the Ni–Ni pairs at 4.07 Å and in none at 5.84 Å. The real crystal's pattern can be another.", "The remaining notes are on the crystal's structure and ground state.", "In our tests on five chlorides and bromides, the gap in r²SCAN with a U was up to 1.5 eV too narrow. We have tested no fluoride, whose gap may be several eV too narrow.", "r²SCAN+U can choose the wrong magnetic order, or give one to a crystal that really has none."], "structure": {"cell": {"a": 5.836, "c": 7.224}, "sites": [["K", "1a", 0, 0, 0], ["K", "2d", "1/3", "2/3", 0.3167], ["Ca", "1b", 0, 0, 0.5], ["Ni", "2d", "1/3", "2/3", 0.8423], ["F", "3e", 0.5, 0, 0], ["F", "6i", 0.1741, 0.8259, 0.6817]], "relaxed_in": "r²SCAN+U (U = 2.4 eV on Ni)", "starting_structure": "a calculated one from the Alexandria database"}, "values": {"is_altermagnet": false, "largest_spin_moment_within_a_sphere_μB": 1.74}, "ground_state": {"method": "r²SCAN+U", "program": "dft", "energy_above_hull_meV_per_atom": 18, "magnetic_order": "antiferromagnetic"}, "notes_on_the_results": {"notes": ["It isn't an altermagnet, since an inversion takes one spin's atoms to the other's, which makes the two spins' bands the same at every k-point. None of the orders that were searched is one."]}}